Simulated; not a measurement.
{"formula": "ScSbSe3", "space_group": "P2_1/m", "property": "point defect", "of": {"defect": "interstitial Se"}, "method": {"name": "HSE06 supercell at one k-point, with the atoms held where r²SCAN+rVV10 left them after a search in PBEsol, and corrected for its size", "program": "VASP 6.6.1, with our DFT code for the band gap and the permittivities, and pydefect 0.10.1 for the correction", "known_error": "This sort of defect wasn't checked systematically, but donors' levels deeper than 0.1 eV were 0.3 eV from measured ones on average, and anion vacancies' 0.5 eV."}, "notes": ["Charges from 0 to −2 were calculated, in a supercell of 50 atoms whose images lie 10.5 Å apart. There, at one mean-value k-point, away from Γ, VASP relaxed nine defect structures with PBEsol, and then, with r²SCAN+rVV10, the best at each charge that the defect held. A relaxation stops, often at its first step in the second functional, once it is predicted to gain under 4 meV more in the first or 8 meV in the second, and that gain is counted. One that runs out of steps may have up to 50 meV left. The size correction (after Kumagai and Oba) uses a static permittivity of 8 to 26 by axis.", "Only its likeliest places were calculated, so a lower one may have been missed. Only the nearest neighbours are listed, so longer bonds may be left out.", "The remaining notes are on the crystal's structure and ground state.", "Without spin–orbit coupling, a narrow gap in r²SCAN+rVV10 of a compound of Sb, Te, Hg or Tl can be too wide as well as too narrow."], "caution": "Some of these results are doubtful; see the notes after them.", "values": {"host_band_gap_eV": 1.13, "stable_charges": [0, -2], "further_charges_may_be_stable": true, "transition_levels": [{"charges": "0/-2", "above_valence_band_eV": 0.78, "below_conduction_band_eV": 0.35}]}, "structure": {"cell": {"a": 7.007, "b": 3.888, "c": 9.657, "beta": 89.94}, "sites": [["Sc", "2e", 0.0688, 0.25, 0.326], ["Sb", "2e", 0.4195, 0.25, 0.7017], ["Se", "2e", 0.0876, 0.25, 0.8323], ["Se", "2e", 0.397, 0.25, 0.1587], ["Se", "2e", 0.7772, 0.25, 0.5095]], "relaxed_in": "r²SCAN+rVV10", "starting_structure": "a calculated one from the Alexandria database"}, "ground_state": {"method": "r²SCAN+rVV10", "program": "our DFT code", "energy_above_hull_meV_per_atom": 27, "magnetic_order": "none"}, "notes_on_the_results": {"notes": ["VASP then ran HSE06 on three of the defect's structures and on the perfect cell, with the atoms held. Those are the states that were stable in r²SCAN or might become so, and the hybrid hasn't tested any other charge. The valence-band top is the perfect cell's highest level, moved by r²SCAN's step from its k-point to the true top, and the gap of 1.1 eV is HSE06's by our DFT code. These values leave out spin–orbit coupling, which narrows the ground state's gap by 0.04 eV.", "As the Fermi level rises through the gap, the defect's charge goes from 0 to −2. (0/−2) lies 0.78 eV above the valence-band top and 0.35 eV below the conduction-band bottom. It takes more than one electron at once (negative U), and there the charge −1 lies 0.68 eV higher. No positive state was found to be stable in the gap.", "Counting from the valence-band top, the study from r²SCAN+rVV10's energies, in the same gap, has (0/−2) unsettled at 0.70 eV.", "At a charge of −2, it has 1 Sb at 2.64 Å, 2 Sc at 2.72 Å and 3 Se at 2.78 to 2.90 Å. At a charge of 0, it has 1 Se at 2.34 Å, 1 Sb at 2.64 Å and 1 Sc at 2.78 Å, and one Se atom has moved 1.3 Å away from it.", "No run was made at a positive charge, since the search stops where PBEsol shows no level of the defect's own for more holes, so such a state isn't ruled out. Not every starting structure settled in the search for a distortion that traps a hole at a charge of −2, so a lower state at a charge of −1 may have been missed."]}, "run_times": {"this_property": ["Our DFT code, r²SCAN single point, 2 runs (10 atoms): 7 s (36 k-points) and 13 s (144 k-points) on 4 vCPUs (AMD EPYC).", "Our DFT code, r²SCAN single point with band energies (10 atoms, 96 k-points, bands at 139 k-points): 12 s on 16 vCPUs (AMD EPYC).", "Our DFT code, r²SCAN single point with band energies, 2 runs (10 atoms): 13 s (72 k-points, bands at 4 k-points) and 18 s (96 k-points, bands at 40 k-points) on 4 vCPUs (AMD EPYC).", "Our DFT code, HSE06 single point with band energies (10 atoms, 72 k-points, bands at 2 k-points): 2.9 min on 16 vCPUs (AMD EPYC).", "Our DFT code, r²SCAN DFPT Γ-point phonons, permittivity and Born charges with their ground state (10 atoms, 96 k-points, further k-points of its own for the field's response): 82 s on 16 vCPUs (AMD EPYC).", "pydefect, finite-size charge corrections, 8 runs: 2 to 4 s each on 4 vCPUs (Intel Xeon), summing to 20 s.", "Its runs, timed or not, include those on the perfect crystal, and the semilocal search for the defect's structures."]}}